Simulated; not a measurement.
{"formula": "Cu2AgZn", "space_group": "Cmcm", "property": "Bader charges", "method": {"name": "r²SCAN, with Bader's analysis of the density", "program": "our DFT code", "known_error": "In our tests on over 100 crystals, our DFT code's and VASP's mean charges of an element differed by 0.01 e in the median, and by about 0.3 e at most, in perchlorates, where our DFT code's match a calculation with all the electrons."}, "notes": ["A Bader charge is not an oxidation state: in a salt it's usually smaller, and in an alloy it also counts how the atoms share the space.", "Our own script averages the atoms' charges, and gives any maximum of the density on a bond between two like atoms of a non-metal or metalloid to those atoms.", "Electrons between the atoms, as in an electride, count as an atom's unless the density has a maximum there."], "structure": {"cell": {"a": 5.327, "b": 9.338, "c": 4.317}, "sites": [["Cu", "8g", 0.2448, 0.0783, 0.25], ["Ag", "4c", 0, 0.3311, 0.25], ["Zn", "4c", 0, 0.8413, 0.25]], "relaxed_in": "r²SCAN", "starting_structure": "a calculated one from the Open Quantum Materials Database"}, "values": {"mean_charges_e": {"Cu": -0.01, "Ag": -0.26, "Zn": 0.28}, "mean_basin_volumes_Å3": {"Cu": 12.5, "Ag": 16.5, "Zn": 12.2}}, "ground_state": {"method": "r²SCAN", "program": "our DFT code", "energy_above_hull_meV_per_atom": 73, "magnetic_order": "none"}, "run_times": {"this_property": ["Our DFT code, r²SCAN single point with Bader charges (8 atoms, 864 k-points): 67 s on 4 vCPUs (Intel Xeon)."]}}